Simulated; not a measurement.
{"formula": "Dy2Pd2Pb", "space_group": "P4/mbm", "property": "electric field gradients and quadrupole couplings", "method": {"name": "r²SCAN", "program": "our DFT code", "known_error": "In our tests on 74 crystals, 83 quadrupole couplings of various elements lay typically 10% from the measured ones, and within 25% four times in five, though small ones can be far off."}, "notes": ["The gradients are for atoms at rest. Vzz is the tensor's principal value of largest size. A coupling is the size of eQVzz/h, for the isotope's tabulated quadrupole moment Q (Stone, IAEA, INDC(NDS)-0833, 2021).", "Spin–orbit coupling is left out, which can move the gradients at and beside Pb. In our tests it moved some heavy elements' by next to nothing, and Bi's in Bi₂Se₃ by over half.", "The gradient at Pd is what is left of large parts that cancel. In our repeats of gradients over 0.3 × 10²¹ V/m² that passed our other checks, our DFT code's and VASP's sizes differed by over a quarter at 3 of 36 sites of Pd and 12 of 55 of Pt.", "We haven't compared a gradient at Pb with measurement, so the known error doesn't cover it.", "In our tests on five metals of lanthanides with 4f in the core, each relaxed in both codes, our DFT code's and VASP's gradients at atoms other than the lanthanide and Pt differed by up to a quarter, and small ones and their asymmetries by more.", "Any hyperfine field from the 4f moments of Dy is left out.", "The remaining notes are on the crystal's structure and ground state.", "Dy is calculated as trivalent, with its 4f electrons held in the core, so their moment and levels are left out. Its PAW file is pslibrary's, regenerated with an added f projector that was set by agreement with VASP.", "The ground state's values with spin–orbit coupling are our DFT code's without it, plus the changes that VASP finds in r²SCAN, since our DFT code can't add it with our PAW files that hold 4f electrons in the core."], "caution": "Some of these results are doubtful; see the notes after them.", "values": {"sites": {"Dy": {"Vzz_1e21_V_per_m2": null}, "Pd": {"Vzz_1e21_V_per_m2": 11.3, "asymmetry": 0.29, "Vzz_axis": "along c", "isotope": "105Pd", "quadrupole_coupling_size_MHz": 181, "highest_NQR_line_MHz": 53.4}, "Pb": {"Vzz_1e21_V_per_m2": 21.0, "asymmetry": 0.0}}}, "structure": {"cell": {"a": 7.819, "c": 3.623}, "sites": [["Dy", "4g", 0.1722, 0.6722, 0], ["Pd", "4h", 0.3749, 0.8749, 0.5], ["Pb", "2b", 0, 0, 0.5]], "relaxed_in": "r²SCAN", "starting_structure": "a measured one from the Crystallography Open Database"}, "ground_state": {"method": "r²SCAN", "program": "our DFT code", "energy_above_hull_meV_per_atom": 0, "magnetic_order_without_4f_moments": "none"}, "notes_on_the_results": {"notes": ["In 10²¹ V/m², Vzz comes out as +11.3 (asymmetry 0.63) at Dy. That isn't given as a value, since the 4f electrons are frozen as a round shell, which leaves out their own gradient.", "By Löwdin's projections, Pd's d orbitals hold 9.33 electrons, and dxy + dx²−y² − (dxz + dyz)/2 − dz² is +0.02, with z along the axis of Vzz. These counts move charge from anions to cations, so they compare only between sites with like neighbours, and to about 0.03 electron. A positive imbalance makes Vzz more positive, but uneven p orbitals, which aren't counted, often outweigh it.", "At Pb, a coarser mesh of k-points may change the gradient by up to a quarter, or by 0.04 × 10²¹ V/m² where it is small."]}, "run_times": {"this_property": ["Our DFT code, r²SCAN single point with electric field gradients (10 atoms, 1,792 k-points): 22 s on 16 vCPUs (AMD EPYC).", "Our DFT code, r²SCAN single point with electric field gradients (10 atoms, 768 k-points): 37 s on 4 vCPUs (AMD EPYC).", "Our DFT code, r²SCAN single point (10 atoms, 400 k-points): 32 s on 4 vCPUs (AMD EPYC).", "Together these used 10 vCPU-minutes."]}}